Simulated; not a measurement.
{"material": "amorphous Hf₇₁La₂₃Al₆ oxynitride with 36% N", "family": "amorphous high-κ oxides", "design": {"base": "Hf", "second": "Al", "second_percent": 6, "third": "La", "third_percent": 23, "fourth": null, "fourth_percent": 0, "nitrogen": 36}, "nominal_atomic_percent": {"Al": 2.33, "Hf": 27.6, "La": 8.94, "N": 22.0, "O": 39.12}, "method": "One cell of this glass, which learned potentials quenched from the melt and DFT then relaxed. One cell's values scatter about the glass's. Springs kept the hot anions from pairing. So fast a quench leaves more disorder than a real glass has, and the composition may really crystallise or unmix. VASP then calculated the cells in r²SCAN+rVV10 at one k-point, without spin. A learned potential proposes how the ions follow a strain or a field, and directions in which it slides are pinned. That can leave one cell's modulus a fifth too high. The moduli are Voigt's averages, an upper bound. Neighbours are counted within 1.32 times the cation's usual distance to its three nearest anions, and their means are over the cations. The mean bond length averages each kind of bond's median. The formation energy is from the elements' crystals and molecules, with no correction. The electrons' responses are plain r²SCAN's. The spectrum is of independent electrons on a finer mesh, with the empty bands raised by HSE06's shift. Tauc's line is fitted where α is 30,000 to 200,000 per cm, and no gap is given where it ends well below the cells' lowest transitions. The index is at 633 nm, from ε∞ in a finite field, with that spectrum's dispersion.", "check_against_measurements": {"summary": "Against measurements on dense films and bulk glasses of oxides and oxynitrides, this method's mean error, and its root-mean-square error in a change, were: density 1% low and 5% (45 cases); Young's modulus 18% low and 21% (29 cases); index 1% high and 3% (34 cases); dielectric constant κ 3% low and 37% (76 cases); Tauc gap 13% low and 23% (31 cases, and 1 with no value). Over amorphous materials of all sorts, they were 1% high and 2% for 50 bond lengths, and 1% high and 13% for 53 coordination numbers. No formation energy or thermal conductivity was compared.", "properties": {"density": {"bar": "met", "least_change_taken_as_resolved": "12%"}, "Young's modulus": {"bar": "missed, with an error in a change of 21% (23% among films), against a bar of 11% and 64% for predicting no change", "least_change_taken_as_resolved": "26%"}, "refractive index": {"bar": "missed, with an error in a change of 4.1% among films, against a bar of 3.5% and 19% for predicting no change", "least_change_taken_as_resolved": "7%"}, "dielectric constant κ": {"bar": "missed, with an error in a change of 37% (45% among films), against a bar of 15% and 90% for predicting no change", "least_change_taken_as_resolved": "57%"}, "Tauc gap": {"bar": "missed, with an error in a change of 23%, against a bar of 9% and 39% for predicting no change", "least_change_taken_as_resolved": "26%"}, "mean bond length": {"bar": "missed, with an error in a change of 2.7% among films, against a bar of 2% and 22% for predicting no change", "least_change_taken_as_resolved": "4%"}, "mean coordination number": {"bar": "missed, with an error in a change of 13% (15% among films), against a bar of 10% and 69% for predicting no change", "least_change_taken_as_resolved": "17%"}}}, "atoms_in_the_cell": {"Al": 2, "Hf": 27, "La": 9, "N": 21, "O": 39}, "density_g_per_cm3": 8.518, "youngs_modulus_gpa": 133.522, "mean_coordination": 5.895, "mean_bond_length_angstrom": 2.217, "formation_energy_ev_per_atom": -2.965, "static_dielectric_constant": 22.953, "refractive_index": 2.307, "tauc_gap_ev": 3.651, "bulk_modulus_gpa": 120.863, "shear_modulus_gpa": 50.735, "electronic_dielectric_constant": 5.048, "hse06_gap_between_levels_at_gamma_ev": 3.625, "failures": [], "structure_from_the_learned_potential": {"cubic_cell_side_angstrom": 11.122, "positions_angstrom": {"Al": [[0.915, 2.946, 6.808], [9.052, 9.397, 9.028]], "Hf": [[7.026, 9.152, 0.57], [5.46, 6.316, 5.247], [1.126, 0.69, 4.873], [1.37, 8.002, 9.657], [6.179, 0.069, 8.353], [1.239, 10.078, 1.559], [2.791, 1.868, 2.027], [9.144, 1.868, 9.796], [4.117, 2.884, 10.522], [6.708, 1.58, 0.697], [3.848, 1.846, 7.68], [5.117, 6.629, 0.072], [9.779, 9.323, 3.917], [0.205, 8.299, 6.664], [10.539, 4.953, 9.148], [3.503, 9.281, 6.456], [4.089, 9.154, 2.892], [5.25, 4.136, 2.095], [2.472, 4.019, 4.633], [1.028, 2.416, 10.384], [6.653, 9.273, 5.08], [6.24, 8.051, 8.295], [8.646, 6.399, 6.799], [7.384, 6.894, 2.893], [10.612, 5.311, 4.242], [1.434, 7.548, 3.584], [8.026, 3.959, 3.836]], "La": [[9.641, 7.11, 0.788], [4.034, 10.464, 10.748], [10.15, 1.708, 2.136], [1.94, 5.596, 0.951], [1.265, 10.986, 8.3], [5.462, 1.515, 4.745], [8.862, 0.871, 6.341], [6.79, 3.9, 8.373], [3.542, 5.952, 8.051]], "N": [[1.447, 5.532, 3.371], [4.02, 10.769, 7.809], [4.722, 2.13, 1.258], [5.475, 6.454, 9.182], [5.031, 7.901, 6.585], [2.704, 1.594, 9.447], [9.106, 5.819, 2.839], [6.091, 9.47, 9.756], [6.32, 5.178, 3.656], [1.647, 9.701, 10.694], [7.005, 7.011, 0.868], [11.03, 10.897, 3.395], [2.121, 8.148, 7.676], [10.345, 3.481, 10.598], [0.053, 1.398, 6.382], [10.896, 7.498, 4.766], [2.673, 2.376, 6.1], [3.044, 10.908, 2.303], [5.838, 1.716, 7.087], [0.208, 6.421, 10.337], [2.424, 3.396, 0.505]], "O": [[1.527, 2.314, 3.571], [4.319, 3.686, 8.59], [7.387, 2.759, 10.311], [6.656, 5.638, 6.677], [5.428, 1.191, 9.998], [4.128, 5.818, 1.789], [3.78, 5.288, 5.584], [5.298, 4.499, 0.034], [1.676, 10.172, 5.915], [6.818, 9.993, 6.889], [3.021, 6.904, 10.342], [8.835, 9.008, 10.733], [2.434, 8.329, 1.982], [10.957, 0.951, 9.618], [1.036, 1.118, 1.003], [7.139, 2.996, 2.174], [8.675, 0.947, 0.561], [4.882, 8.618, 1.036], [10.782, 9.102, 8.592], [3.989, 3.195, 3.469], [8.021, 10.51, 4.395], [10.017, 9.7, 5.973], [10.622, 6.552, 7.379], [9.995, 3.423, 3.557], [6.254, 10.835, 1.328], [0.729, 4.295, 5.679], [9.007, 4.918, 5.497], [7.549, 2.323, 4.858], [7.775, 7.545, 5.124], [11.093, 8.462, 2.243], [3.033, 8.299, 4.508], [5.652, 7.929, 3.733], [8.659, 5.342, 8.557], [8.327, 8.733, 2.452], [8.806, 2.587, 7.977], [8.259, 8.058, 8.078], [4.875, 10.286, 4.656], [0.907, 3.708, 8.419], [8.397, 11.082, 8.742]]}}, "structure_relaxed_by_dft": {"cubic_cell_side_angstrom": 11.114, "positions_angstrom": {"Al": [[0.915, 2.946, 6.808], [9.054, 9.388, 9.035]], "Hf": [[7.025, 9.152, 0.591], [5.437, 6.294, 5.234], [1.113, 0.706, 4.887], [1.365, 7.984, 9.648], [6.159, 0.069, 8.339], [1.228, 10.082, 1.548], [2.798, 1.862, 2.021], [9.136, 1.85, 9.809], [4.13, 2.884, 10.482], [6.709, 1.577, 0.715], [3.87, 1.85, 7.6], [5.086, 6.635, 0.058], [9.754, 9.326, 3.917], [0.19, 8.305, 6.659], [10.53, 4.94, 9.134], [3.489, 9.272, 6.454], [4.086, 9.155, 2.884], [5.23, 4.14, 2.088], [2.458, 4.003, 4.608], [1.041, 2.416, 10.362], [6.625, 9.249, 5.115], [6.243, 8.046, 8.292], [8.614, 6.384, 6.813], [7.345, 6.901, 2.886], [10.612, 5.343, 4.283], [1.45, 7.558, 3.583], [8.056, 3.991, 3.815]], "La": [[9.62, 7.108, 0.793], [4.041, 10.47, 10.737], [10.179, 1.735, 2.128], [1.914, 5.579, 0.945], [1.273, 10.979, 8.301], [5.605, 1.481, 4.585], [8.841, 0.862, 6.37], [6.79, 3.9, 8.392], [3.543, 5.943, 8.014]], "N": [[1.449, 5.537, 3.378], [4.022, 10.757, 7.834], [4.721, 2.118, 1.233], [5.463, 6.429, 9.164], [5.006, 7.872, 6.59], [2.725, 1.603, 9.408], [9.083, 5.842, 2.858], [6.081, 9.457, 9.766], [6.312, 5.17, 3.642], [1.662, 9.689, 10.685], [6.994, 7.025, 0.859], [11.004, 10.913, 3.404], [2.117, 8.131, 7.67], [10.354, 3.469, 10.597], [0.04, 1.392, 6.403], [10.891, 7.521, 4.753], [2.626, 2.337, 6.066], [3.047, 10.899, 2.284], [5.861, 1.672, 7.005], [0.205, 6.404, 10.337], [2.439, 3.393, 0.491]], "O": [[1.514, 2.309, 3.553], [4.325, 3.67, 8.533], [7.404, 2.787, 10.351], [6.639, 5.628, 6.676], [5.471, 1.205, 9.967], [4.125, 5.824, 1.79], [3.769, 5.248, 5.579], [5.272, 4.514, 0.015], [1.658, 10.156, 5.908], [6.819, 9.909, 6.94], [3.011, 6.893, 10.34], [8.83, 9.013, 10.742], [2.427, 8.335, 1.985], [10.955, 0.946, 9.625], [1.056, 1.105, 0.987], [7.098, 2.96, 2.224], [8.676, 0.931, 0.578], [4.877, 8.622, 1.045], [10.775, 9.087, 8.596], [3.978, 3.18, 3.445], [7.954, 10.528, 4.425], [9.985, 9.704, 5.968], [10.607, 6.527, 7.356], [10.019, 3.486, 3.491], [6.231, 10.831, 1.369], [0.725, 4.29, 5.678], [9.006, 4.91, 5.506], [7.648, 2.328, 4.848], [7.757, 7.535, 5.136], [11.074, 8.479, 2.251], [3.048, 8.29, 4.519], [5.636, 7.914, 3.747], [8.642, 5.348, 8.583], [8.291, 8.752, 2.463], [8.804, 2.604, 8.003], [8.268, 8.044, 8.096], [4.866, 10.288, 4.663], [0.932, 3.722, 8.415], [8.393, 11.07, 8.758]]}}, "run_times": ["melt and quench on the learned potential PET-MAD-S 1.6 (with VASP's single points, to correct its pressure), 6 runs (98 to 103 atoms): 3,793 to 6,126 s each on 4 vCPUs (AMD EPYC, Intel Xeon).", "r²SCAN+rVV10 relaxation in VASP, 6 runs (98 to 103 atoms): 527 to 1,661 s each on 16 vCPUs (AMD EPYC, Intel Xeon).", "r²SCAN response to a field in VASP, 4 runs (98 to 103 atoms): 1,988 to 3,196 s each on 16 vCPUs (AMD EPYC, Intel Xeon).", "r²SCAN+rVV10 force constants in VASP, 4 runs (98 to 103 atoms): 660 to 1,588 s each on 16 vCPUs (AMD EPYC).", "r²SCAN+rVV10 elastic constants in VASP, 6 runs (98 to 103 atoms): 1,283 to 2,270 s each on 16 vCPUs (AMD EPYC, Intel Xeon).", "HSE06 levels in VASP, 4 runs (98 to 103 atoms): 335 to 883 s each on 16 vCPUs (AMD EPYC, Intel Xeon).", "r²SCAN optical spectrum in VASP, 4 runs (98 to 103 atoms): 786 to 1,703 s each on 16 vCPUs (AMD EPYC, Intel Xeon).", "r²SCAN response to a field in VASP (again, by damped steps, as the Born charges had missed their sum rule) (103 atoms): 3,430 s on 16 vCPUs (AMD EPYC)."]}